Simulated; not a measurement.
{"molecule": "TiFCl2", "what": "The cross section and rate for the ionisation of dichlorofluorotitanium by electrons, with its polarisability, in the gas", "formula": "Cl2FTi", "about": "Each species is calculated as one molecule in vacuum, in its lowest form found. Molecules are chosen to fill series, and some have never been made.", "series": ["The ions of MFCl2, in the gas", "The ions of TiCl2X, in the gas", "The ions of TiFX2, in the gas", "The ions of TiFₙCl2, in the gas", "The ions of TiF₃₋ₙClₙ, in the gas", "The ions of TiFClₙ, in the gas"], "method": {"structure": "The lowest form found of the neutral, a doublet, from starts that the learned potential OrbMol-v2 proposed. It was relaxed in ωB97X-D3(BJ), in PySCF.", "cross_section": "The binary-encounter-Bethe (BEB) model of Kim and Rudd (Phys. Rev. A 50, 3954), a formula with no fitted constant, on the binding and kinetic energies of Hartree–Fock orbitals from PySCF 2.15.1. Those are in def2-TZVP. The level with the largest share (65%) of the orbital that ωB97X-D3(BJ)'s ion lacks is moved to ωB97M-V's vertical ionisation energy, as is any that lies above that, and the others keep Hartree–Fock's energies, which are often too deep. The rates depend strongly on those levels, so they're rougher than the peak. It's the total over all the ions that a collision gives, but leaves out excitation followed by autoionisation. Orbitals of like energies are listed together. Atoms beyond Ne have that basis uncontracted, and SBKJC core potentials, after Huo and Kim (Chem. Phys. Lett. 319, 576). Ionisation from those cores is left out.", "on_G₀W₀'s_levels": "The same sum, on ωB97X-D3(BJ)'s orbitals in that basis, with their binding energies from PySCF's G₀W₀ (density-fitted, by analytic continuation), and with no level moved. Each estimates a band of the photoelectron spectrum, without spin–orbit coupling, though beyond about 20 eV a real band often breaks up into satellites. Levels that DFT puts deeper than 40 eV only keep DFT's energies, and are marked so. A level's make-up is Löwdin's, in the free atoms' orbitals. Each spin has levels of its own, which only roughly stand for the ion's multiplets.", "dipole_and_polarisability": "ωB97M-V without its VV10 term, in PySCF, with all electrons in x2c-TZVPPall and diffuse functions. The polarisability is the electronic part alone, from the dipole in small static fields."}, "checks_against_measurements": ["On 1 measured peak cross section of a transition metal's compound, BEB on Hartree–Fock's levels is off by 0.30 Å² (2.0%), but that is too few to judge. BEB on G₀W₀'s levels is off by 9.7%.", "The rates, and the cross sections away from the peak, aren't checked.", "On 23 measured first photoelectron bands of transition metals' compounds (mostly closed shells), G₀W₀ is off by a mean of 0.25 eV (2.6%) and at most 0.7 eV, which passes the limit of 5% that was set beforehand. Their deeper levels aren't checked.", "On 16 measured polarisabilities (of hydrides, halides, three metallocenes and OsO4), ωB97M-V is off by a mean of 0.31 Å³ (3.6%), which passes the limit of 6% that was set beforehand, as do its trends. It had no case like this one, so this counts as unchecked."], "doubts": ["Some of these results are doubtful; see the notes after them."], "vertical_ionisation_energy_eV": {"ωB97M-V": 9.59, "PBE0-D3(BJ)": 9.41, "r²SCAN-D4": 9.04, "B2GP-PLYP-D3(BJ)": 9.22, "CCSD(T)": 9.33}, "Hartree–Fock_orbitals_[binding_eV,kinetic_eV,electrons]": [[12.8, 23.7, 2], [13.1, 59.4, 1, "moved to the ionisation energy"], [13.2, 22.8, 4], [13.4, 22.8, 1], [13.4, 27.0, 1], [14.1, 29.8, 2], [14.6, 26.4, 1], [15.7, 67.7, 1], [17.8, 79.9, 4], [18.6, 86.2, 2], [29.5, 15.9, 4], [42.1, 107.6, 2], [50.9, 66.5, 1], [52.5, 65.2, 2], [54.2, 65.9, 3], [82.3, 37.2, 1], [84.2, 37.3, 1], [715.3, 1013.4, 2]], "BEB_cross_section_Å²": {"10 eV": 0.0189, "12 eV": 0.119, "15 eV": 0.913, "20 eV": 3.16, "30 eV": 6.33, "50 eV": 9.03, "70 eV": 9.74, "100 eV": 9.66, "200 eV": 7.92, "500 eV": 4.79, "1000 eV": 2.94}, "its_peak": {"eV": 80, "Å²": 9.8}, "BEB_rate_coefficient_for_Maxwellian_electrons_m³_per_s": {"kT = 2 eV": {"value": 1.3e-16, "with_the_methods'_highest_and_lowest_ionisation_energies": [1.3e-16, 1.6e-16]}, "kT = 3 eV": {"value": 1.4e-15, "with_the_methods'_highest_and_lowest_ionisation_energies": [1.4e-15, 1.5e-15]}, "kT = 5 eV": {"value": 1.1e-14, "with_the_methods'_highest_and_lowest_ionisation_energies": [1.1e-14, 1.1e-14]}, "kT = 10 eV": {"value": 6.2e-14, "with_the_methods'_highest_and_lowest_ionisation_energies": [6.2e-14, 6.3e-14]}}, "on_G₀W₀'s_levels": {"G₀W₀_levels_[binding_eV,kinetic_eV,electrons,make-up]": [[9.8, 89.6, 1, "73% Ti 3d"], [12.2, 24.8, 2, "96% Cl 3p"], [12.6, 24.2, 6, "91% Cl 3p"], [13.2, 33.8, 2, "85% Cl 3p"], [13.7, 28.2, 1, "84% Cl 3p"], [13.8, 36.5, 1, "75% Cl 3p"], [15.7, 80.7, 4, "89% F 2p"], [16.2, 87.8, 2, "86% F 2p"], [24.8, 16.2, 4, "91% Cl 3s"], [36.2, 109.5, 2, "90% F 2s"], [45.3, 65.1, 2, "99% Ti 3p", "DFT's"], [46.5, 64.9, 4, "97% Ti 3p", "DFT's"], [71.3, 36.9, 2, "98% Ti 3s", "DFT's"], [674.1, 1012.9, 2, "100% F 1s", "DFT's"]], "BEB_cross_section_Å²": {"10 eV": 0.00788, "12 eV": 0.0776, "15 eV": 1.29, "20 eV": 3.91, "30 eV": 7.45, "50 eV": 10.3, "70 eV": 11.1, "100 eV": 10.9, "200 eV": 8.87, "500 eV": 5.33, "1000 eV": 3.27}, "its_peak": {"eV": 78, "Å²": 11.1}, "BEB_rate_coefficient_for_Maxwellian_electrons_m³_per_s": {"kT = 2 eV": 1.7e-16, "kT = 3 eV": 1.7e-15, "kT = 5 eV": 1.3e-14, "kT = 10 eV": 7.3e-14}, "agreement": "Its first level, at 9.75 eV, is 2% above ωB97M-V's vertical ionisation energy. Its peak is 13% above that on Hartree–Fock's levels, and its rate at kT = 3 eV is 26% above theirs."}, "in_ωB97M-V": {"dipole_moment_D": 0.27, "mean_polarisability_Å³": 9.08}, "atoms_in_ωB97X-D3(BJ)_Å": "Ti 0.000 0.000 0.000; F -0.388 0.739 -1.549; Cl -1.519 -0.092 1.591; Cl 2.008 -0.827 0.358", "notes_on_the_results": {"doubts": ["CCSD(T) is unsure, since its triples move it by 0.78 eV for the vertical ionisation energy."]}, "run_times": ["ωB97X-D3(BJ) relaxations of a neutral species, with its vibrations, and its single points in four functionals and with spin–orbit coupling, and its ions at that structure, its Hartree–Fock orbitals and its dipole in small fields, in PySCF (4 atoms): 508 s on 4 vCPUs (AMD EPYC).", "ωB97X-D3(BJ) single points of a neutral and its cation, with the neutral's Hartree–Fock orbitals and G0W0 levels, in PySCF (4 atoms): 62 s on 4 vCPUs (AMD EPYC)."]}